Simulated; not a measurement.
{"formula": "VCo5Al4", "space_group": "P4/mmm", "property": "Bader charges", "method": {"name": "r²SCAN, with Bader's analysis of the density", "program": "our DFT code", "known_error": "In our tests on over 100 crystals, our DFT code's and VASP's mean charges of an element differed by 0.01 e in the median, and by about 0.3 e at most, in perchlorates, where our DFT code's match a calculation with all the electrons."}, "notes": ["Sites are numbered by element in the order of the structure's list, and are given only where an element's atoms differ by 0.05 e or more.", "A Bader charge is not an oxidation state: in a salt it's usually smaller, and in an alloy it also counts how the atoms share the space.", "Our own script averages the atoms' charges, and gives any maximum of the density on a bond between two like atoms of a non-metal or metalloid to those atoms.", "Electrons between the atoms, as in an electride, count as an atom's unless the density has a maximum there.", "The remaining notes are on the crystal's structure and ground state.", "r²SCAN puts the magnetic metals Cr, Fe and Co too low in energy beside many of their compounds, so one that has been made can seem unstable, most of all where that element is among its competing phases.", "r²SCAN can give a metal moments that are too large, or that the real one lacks, and can choose the wrong order."], "caution": "The crystal's structure or ground state is in some doubt; see the notes after the results.", "structure": {"cell": {"a": 2.834, "c": 14.414}, "sites": [["V", "1a", 0, 0, 0], ["Co", "1d", 0.5, 0.5, 0.5], ["Co", "2h", 0.5, 0.5, 0.0985], ["Co", "2h", 0.5, 0.5, 0.3021], ["Al", "2g", 0, 0, 0.2036], ["Al", "2g", 0, 0, 0.4011]], "relaxed_in": "r²SCAN", "starting_structure": "a calculated one from the Alexandria database"}, "values": {"mean_charges_e": {"V": 0.99, "Co": -1.76, "Al": 1.95}, "charges_of_unlike_sites_e": {"Co1": -2.02, "Co2": -1.32, "Co3": -2.08, "Al1": 1.9, "Al2": 2.01}, "mean_basin_volumes_Å3": {"V": 9.5, "Co": 17.0, "Al": 5.3}}, "ground_state": {"method": "r²SCAN", "program": "our DFT code", "energy_above_hull_meV_per_atom": 39, "magnetic_order": "antiferromagnetic", "kind_of_order_is_decided_in_this_method": false}, "notes_on_the_results": {"notes": ["The remaining notes are on the crystal's structure and ground state.", "The magnetic order is undecided, since the lowest states are too close to rank with confidence.", "In its magnetic order, a distortion strains the crystal by up to 1.0%, which is averaged out in the structure that is given."]}, "run_times": {"this_property": ["Our DFT code, r²SCAN single point with Bader charges (20 atoms, 392 k-points, spin-polarised): 2.3 min on 16 vCPUs (AMD EPYC)."]}}